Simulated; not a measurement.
{"formula": "MgNb3Co8", "space_group": "P3m1", "property": "magnetic moments under pressure", "method": {"name": "r²SCAN, from cells of slightly less and more volume with the shape and atoms relaxed, at 0 K", "program": "dft", "known_error": "In our tests of r²SCAN on three strongly magnetic metals, the net moment's fall with pressure was within 12% of the measured one in two of them, but three times too small in YFe₂, and in 29 crystals whose d ln m/d ln V was 1 or more, another meta-GGA found no magnetic order in half, and typically differed by a factor of two in the rest."}, "notes": ["The remaining notes are on the crystal's structure and ground state.", "r²SCAN puts the magnetic metals Cr, Fe and Co too low in energy beside many of their compounds, so one that has been made can seem unstable, most of all where that element is among its competing phases.", "r²SCAN can give a metal moments that are too large, or that the real one lacks, and can choose the wrong order."], "values": {"log_moment_slope_with_log_volume": 1.12, "hydrostatic_bulk_modulus_GPa": 180}, "structure": {"cell": {"a": 4.788, "c": 7.867}, "sites": [["Mg", "1a", 0, 0, 0], ["Nb", "1a", 0, 0, 0.3796], ["Nb", "1b", "1/3", "2/3", 0.4979], ["Nb", "1b", "1/3", "2/3", 0.8707], ["Co", "1c", "2/3", "1/3", 0.4377], ["Co", "1c", "2/3", "1/3", 0.9386], ["Co", "3d", 0.4973, 0.5027, 0.1871], ["Co", "3d", 0.8359, 0.1641, 0.6891]], "relaxed_in": "r²SCAN", "starting_structure": "a calculated one from the Alexandria database"}, "ground_state": {"method": "r²SCAN", "program": "dft", "energy_above_hull_meV_per_atom": 18, "magnetic_order": "ferromagnetic"}, "notes_on_the_results": {"notes": ["With 2% less and more volume (steps of 0.02 in ln V), and the shape and atoms relaxed, in the same magnetic order, the pressure changes by +3.75 and −3.46 GPa, which is a bulk modulus of 180 GPa. Each 1% of volume changes a by 0.32% and c by 0.35%.", "The integral of the spin density's size, which is 1.39 μB per atom, changes by −2.35% when squeezed and by +2.14% when stretched, so d ln m/d ln V is 1.12. The net moment changes by −0.301 and +0.263 μB per formula unit."]}, "run_times": {"this_property": ["r²SCAN relaxation in a fixed cell, 7 runs (12 atoms, 756 k-points, spin-polarised): from 26 s (3 steps) to 2.2 min (4 steps) on 16 vCPUs, summing to 7.6 min."]}}